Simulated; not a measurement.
{"formula": "Fe6Rh3N", "space_group": "R-3m", "property": "electric field gradients and quadrupole couplings", "method": {"name": "r²SCAN", "program": "dft", "known_error": "In our tests on 74 crystals, none a known magnet or with a U, 83 quadrupole couplings lay typically 10% from the measured ones, but small ones can be far off, and in four salts with nearly degenerate d orbitals Fe's Mössbauer splittings were mostly 1.6 to 3 times too large."}, "notes": ["The gradients are for atoms at rest. Vzz is the tensor's principal value of largest size. A coupling is the size of eQVzz/h, for the isotope's tabulated quadrupole moment Q (Stone, IAEA, INDC(NDS)-0833, 2021). A site's number counts its element's sites in the structure's order.", "The gradients are those of the magnetic state, whose order, uneven filling of the orbitals or slight distortion can give a site a gradient or an asymmetry that the structure's symmetry forbids. Where it makes a site's atoms differ, the largest is given. An NQR line leaves out the hyperfine field of that order, which would split it.", "The remaining notes are on the crystal's structure and ground state.", "r²SCAN can give a metal moments that are too large, or that the real one lacks, and can choose the wrong order."], "caution": "Some of these results are doubtful; see the notes after them.", "values": {"sites": {"Fe1": {"Vzz_1e21_V_per_m2": -0.81, "asymmetry": 0.7}, "Fe2": {"Vzz_1e21_V_per_m2": -1.57, "asymmetry": 0.36}, "Rh": {"Vzz_1e21_V_per_m2": -1.86, "asymmetry": 0.76}, "N1": {"Vzz_1e21_V_per_m2": 0.18, "asymmetry": 0.0, "Vzz_axis": "along c", "isotope": "14N", "quadrupole_coupling_size_MHz": 0.091, "highest_NQR_line_MHz": 0.069}, "N2": {"Vzz_1e21_V_per_m2": 0.85, "asymmetry": 0.0, "Vzz_axis": "along c", "isotope": "14N", "quadrupole_coupling_size_MHz": 0.418, "highest_NQR_line_MHz": 0.314}}}, "structure": {"cell": {"a": 8.019, "c": 13.16}, "sites": [["Fe", "18h", 0.1136, 0.8864, 0.0901], ["Fe", "18h", 0.1125, 0.8875, 0.4134], ["Rh", "18h", 0.1126, 0.8874, 0.7466], ["N", "3a", 0, 0, 0], ["N", "3b", 0, 0, 0.5]], "relaxed_in": "r²SCAN", "starting_structure": "a calculated one from the Alexandria database"}, "ground_state": {"method": "r²SCAN", "program": "dft", "energy_above_hull_meV_per_atom": 182, "magnetic_order": "ferromagnetic"}, "notes_on_the_results": {"notes": ["By Löwdin's projections, N1's p orbital along the axis of Vzz holds 1.47 electrons, and the two across it 1.48 each on average; N2's p orbital along the axis of Vzz holds 1.44 electrons, and the two across it 1.48 each on average. These counts move charge from anions to cations, so they compare only between sites with like neighbours, and to about 0.03 electron. In our tests an imbalance of under 0.2 electron followed the gradient poorly.", "At Fe1, Fe2 and Rh, a coarser mesh of k-points may change the gradient by up to a quarter, or by 0.04 × 10²¹ V/m² where it is small.", "The remaining notes are on the crystal's structure and ground state.", "The ground state leaves out spin–orbit coupling, which is strong on Rh, and can change or remove the moments, and with them the order and any gap."]}, "run_times": {"this_property": ["r²SCAN single point with electric field gradients, 2 runs (20 atoms, spin-polarised): 69 s (400 k-points) and 6.5 min (832 k-points) on 16 vCPUs (Intel Xeon).", "r²SCAN single point (20 atoms, 400 k-points, spin-polarised): 2.3 min on 16 vCPUs (Intel Xeon).", "Together these used 2.7 vCPU-hours."]}}